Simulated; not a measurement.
{"formula": "La2ZnS4", "space_group": "Pnma", "property": "orbital make-up of the electronic states", "method": {"name": "r²SCAN+rVV10, with Löwdin's projections of the states", "program": "our DFT code", "known_error": "In our tests on 61 crystals, our DFT code and VASP agreed within 0.05 eV on a centre and 1 point on a share nine times in ten, but another choice of orbitals often changes a share by 10 to 60% of itself, and typically moves a centre by 0.1 eV, or by 0.3 for an early metal's d and 0.7 for a metal's p."}, "notes": ["Our DFT code projects the states on free atoms' orbitals, made orthogonal by Löwdin's method, and our own script averages over energy, so counts and shares are approximate.", "A shell's centre is the mean energy of the middle 80% of its filled states, over all its element's atoms, and its marks are the means around their 10% and 90% points. Its count includes its share of the bonds, so a formally empty shell has one too.", "In our tests against measurement (in arXiv:1505.05245 and arXiv:2007.11150), r²SCAN put the d states of Zn and Cd 1.6 to 3.2 eV too high.", "The shares of the highest filled and the lowest empty state are means over any states that are degenerate with them. Those within 0.3 eV can differ, since a flatter band nearby can outweigh that state.", "The rest of the states lies in shells that aren't named, such as most elements' outer s, or in no orbital, as between the atoms. Most metals' empty p shells aren't projected on, so their neighbours' counts and shares take in part of that weight.", "The d shell of La is wide enough to take in part of the neighbours' states, so its weight in the filled states can be too high.", "The f shell of La is empty in the free atom, so its count is mixed in from other states, and its weight in the filled states depends much on the projection.", "r²SCAN puts the empty f levels of La too low, so their share of the lowest empty states can be too high.", "The remaining notes are on the crystal's structure and ground state.", "The gap in r²SCAN+rVV10 is typically 20 to 30% too narrow, by our tests."], "values": {"filled_shells": {"La 5d": {"electrons_per_atom": 1.7, "centre_eV": null, "lower_mark_eV": null, "upper_mark_eV": -0.7}, "La 4f": {"electrons_per_atom": 0.2, "centre_eV": -0.8, "lower_mark_eV": -4.1, "upper_mark_eV": -0.2}, "Zn 3d": {"electrons_per_atom": 10.0, "centre_eV": -5.58, "lower_mark_eV": -5.7, "upper_mark_eV": -5.2}, "S 3p": {"electrons_per_atom": 4.9, "centre_eV": -1.32, "lower_mark_eV": -3.2, "upper_mark_eV": -0.3}}, "shares_within_0.3_eV_of_the_valence_band_top_percent": {"S 3p": 88, "La 4f": 4, "La 5d": 3, "Zn 3d": 2, "the rest": 3}, "shares_within_0.3_eV_of_the_conduction_band_bottom_percent": {"La 5d": 66, "La 4f": 13, "S 3p": 6, "the rest": 15}, "shares_of_the_highest_filled_state_percent": {"S 3p": 87, "La 4f": 8, "Zn 3d": 3, "La 5d": 1, "the rest": 2}, "shares_of_the_lowest_empty_state_percent": {"La 5d": 64, "La 4f": 10, "S 3p": 3, "the rest": 23}}, "structure": {"cell": {"a": 14.112, "b": 8.438, "c": 6.4}, "sites": [["La", "4a", 0, 0, 0], ["La", "4c", 0.229, 0.25, 0.4829], ["Zn", "4c", 0.4051, 0.25, 0.9066], ["S", "4c", 0.0616, 0.25, 0.7329], ["S", "4c", 0.4101, 0.25, 0.2645], ["S", "8d", 0.1693, 0.5291, 0.2515]], "relaxed_in": "r²SCAN+rVV10", "starting_structure": "a guess, made by putting other elements into another crystal's structure, and relaxing or resizing it with learned potentials"}, "ground_state": {"method": "r²SCAN+rVV10", "program": "our DFT code", "energy_above_hull_meV_per_atom": 95, "magnetic_order": "none"}, "notes_on_the_results": {"notes": ["Part of La 5d lies far down, among the s bands, which pull its lower mark down to −11.2 eV, and can pull its centre too, which comes out at −2.88 eV, so neither is given as a value.", "Energies are from the valence-band top, and states are counted down to −12 eV, or −17 for La 5d, Zn 3d and S 3p. A shell may have gaps between its marks, so its centre is a mean and needn't be a level. Weight in a distant band can pull a mark far out, and the centre too."]}, "run_times": {"this_property": ["Our DFT code, r²SCAN+rVV10 single point with density of states (28 atoms, 36 k-points, 252-point k-mesh for the density of states): 71 s on 16 vCPUs (AMD EPYC)."]}}